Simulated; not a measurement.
{"material": "amorphous SiO₂/largely crystalline HfO₂ with an oxide layer of 75% Ga and 25% Nb", "family": "dipole layers between amorphous silica and largely crystalline hafnia", "design": {"dopant": "Nb", "codopant": "Ga", "share": 75}, "added_cations_1e14_per_cm2": {"Ga": 5.44, "Nb": 1.81}, "method": "Learned potentials made this structure. NEP89 quenched the two films, and PET-MAD relaxed them, and then, with every mass set to 25 u, melted the middle of the stack at 5000 K, held it at 3200 K for 4.5 ps, cooled it to 1400 K in 9 ps and then to 100 K, and relaxed it. r²SCAN at 500 eV (PAW, Γ point, dipole correction) then relaxed it for up to 12 steps, towards 0.12 eV/Å. Atoms tagged 0 stayed where the potentials put them, and those tagged 2 moved as one body. The undoped stacks' and crystalline oxides' values were calculated beforehand in the DFT code, with the same PAW files. A threshold shift is the vacuum step of a blank, which is the same stack with a layer of HfO₂, less this stack's.", "check_against_measurements": "This method missed its check: for six elements, differences between mean shifts were 0.32 V off, where 0.25 was allowed and predicting no change gives 0.44. That supports a large change's direction, and not its size. The other quantities are unchecked. No measured shift was compared for Ga. No measured shift was compared for Nb.", "limits": "There is no silicon channel, gate metal or fixed charge, and the layer was put at the interface by hand. The potentials have no explicit long-range electrostatics. PET-MAD's energies favour large dipoles more than r²SCAN's do, so it probably exaggerates differences between layers. The slab's free faces can set its gap. The melt's height is fixed by an assumed volume for each oxide, which the added thickness mostly repeats.", "note": "This is one small glass. Its step scatters from glass to glass by 0.6 to 1.2 V, depending on the layer, so only the mean of many is a prediction. A state's shares are as the DFT code divides it among the atoms, and another division would give other shares.", "zero_of_the_shifts": "The blank only adds HfO₂ to HfO₂, which should shift nothing, yet its vacuum step lies 0.26 ± 0.05 V from that of the stack with no layer, for an unknown cause. So the zero of these shifts is unsure by about that much, and those from the blank were mostly more negative than the measured ones.", "threshold_shift_of_all_cells_V": {"mean": 0.107, "standard_error": 0.062, "cells": 126, "mean_from_the_stack_with_no_layer": 0.369}, "r2SCAN": {"vacuum_step_hafnia_less_silica_eV": -1.4, "slab_gap_eV": 3.679, "highest_filled_state_shares": {"O": 0.95, "Si": 0.0, "Hf": 0.04, "Nb": 0.0, "Ga": 0.01}, "lowest_empty_state_shares": {"O": 0.43, "Si": 0.02, "Hf": 0.04, "Nb": 0.3, "Ga": 0.21}, "threshold_shift_V": 0.061, "largest_force_left_eV_per_angstrom": 0.111, "dopants": {"Ga": {"effective_coordination_number": 4.02, "oxygen_bond_angstrom": 1.875, "share_of_its_oxygens_on_Si": 0.47, "share_of_its_oxygens_on_Hf": 0.42}, "Nb": {"effective_coordination_number": 4.5, "oxygen_bond_angstrom": 1.907, "share_of_its_oxygens_on_Si": 0.4, "share_of_its_oxygens_on_Hf": 0.5}}, "Si_O_Si_bridges": 39, "oxygens_on_one_Si": 18, "O_O_bonds": 0}, "structure_from_the_learned_potentials": {"cell_angstrom": [10.5, 10.5, 29.0], "elements": "O Si O O O O Si O O O Si O O O Si O O Si O Si O Si O O O Si O Si Si O Si Si O O O O Si O O O O O Si O O O O O Si Si Si Si O O O O O O O O Si O O Si Si Si O O Si O Si O Hf O O O Hf Hf Hf O O O Hf Hf O O O Hf Hf O O Hf O O O O Hf O O Hf Hf Hf O O O O O O Hf O Hf O O O O O Hf O Hf Hf O Hf O Hf O O O O O O Hf O Hf O O O O O Hf Hf O O O O O Nb Ga O O O O O Nb O O O O O O Ga Ga Ga O Ga Ga O", "tags": "1010111101100101101110101000101111011100001000010010101001000001011011002222222111221221121211111221122211222111212121212121212122112212121112111111111111111111111111", "positions_angstrom": [[4.083, 2.945, 15.652], [9.276, 6.598, 8.79], [1.449, 10.224, 10.301], [2.996, 5.014, 5.073], [7.436, 2.038, 11.348], [8.917, 5.659, 12.941], [8.005, 4.901, 14.079], [8.247, 1.218, 13.735], [1.563, 6.036, 6.804], [8.794, 6.095, 10.247], [0.272, 0.581, 11.016], [9.256, 2.443, 7.358], [2.486, 1.594, 8.798], [5.248, 8.119, 11.122], [8.118, 1.306, 7.247], [4.609, 7.264, 14.472], [5.064, 3.496, 11.54], [5.619, 5.34, 8.344], [3.736, 1.106, 10.966], [2.848, 0.371, 9.795], [9.304, 0.394, 10.346], [3.418, 9.474, 7.327], [10.287, 8.8, 17.251], [8.483, 7.932, 8.272], [4.414, 1.361, 17.753], [4.455, 5.193, 5.776], [5.246, 6.572, 5.414], [1.819, 4.564, 6.14], [4.725, 2.875, 17.128], [4.248, 5.209, 7.434], [9.906, 8.88, 15.69], [1.167, 3.517, 10.182], [8.787, 4.38, 15.439], [0.759, 4.59, 11.329], [0.328, 7.123, 8.736], [6.662, 5.67, 11.873], [6.584, 8.846, 11.692], [2.806, 3.549, 10.315], [0.644, 3.569, 8.645], [4.739, 2.2, 7.49], [10.146, 8.079, 6.362], [4.772, 8.794, 6.751], [8.129, 6.347, 11.685], [6.522, 4.073, 7.825], [7.016, 1.912, 6.213], [3.622, 9.763, 8.93], [6.17, 6.789, 7.872], [6.851, 10.123, 10.765], [5.922, 2.996, 6.734], [5.887, 7.631, 6.498], [7.732, 0.88, 10.243], [8.675, 8.676, 6.846], [0.418, 0.248, 12.604], [8.685, 10.321, 6.895], [0.638, 2.138, 10.855], [0.257, 4.085, 6.037], [2.465, 3.141, 6.662], [5.525, 9.494, 16.173], [2.119, 8.528, 7.18], [7.323, 1.287, 8.661], [10.026, 3.853, 7.491], [3.101, 0.407, 6.594], [5.366, 3.873, 5.474], [5.235, 5.103, 11.39], [0.922, 7.451, 7.243], [7.093, 2.082, 12.985], [5.618, 1.537, 13.355], [9.201, 5.213, 7.891], [3.673, 2.688, 11.374], [5.185, 5.398, 9.836], [3.167, 1.871, 7.342], [7.318, 8.254, 6.008], [9.655, 2.423, 22.397], [8.3, 9.427, 23.858], [3.049, 5.923, 23.868], [8.299, 5.923, 23.859], [9.668, 5.922, 22.391], [6.998, 4.171, 23.497], [9.667, 9.424, 22.389], [0.476, 5.554, 16.484], [4.211, 9.534, 20.325], [8.946, 4.15, 18.211], [1.753, 7.673, 23.498], [7.004, 7.674, 23.489], [1.642, 9.698, 20.104], [8.241, 0.687, 21.907], [5.85, 2.425, 23.926], [0.084, 2.616, 18.656], [8.132, 7.819, 19.729], [2.991, 4.166, 21.916], [7.117, 5.979, 14.899], [1.745, 0.675, 23.505], [0.494, 2.581, 16.764], [7.054, 9.429, 19.405], [9.3, 5.973, 20.283], [8.563, 6.835, 17.964], [3.666, 9.864, 16.625], [0.597, 2.423, 23.927], [5.52, 4.171, 22.113], [4.572, 6.154, 18.032], [2.894, 3.936, 19.828], [4.415, 5.924, 22.395], [0.272, 4.171, 22.114], [5.86, 5.928, 23.917], [1.054, 4.463, 19.125], [9.371, 2.546, 20.342], [3.004, 7.676, 21.913], [5.519, 0.677, 22.113], [4.403, 2.425, 22.404], [1.187, 7.303, 18.992], [3.222, 0.694, 19.653], [6.071, 6.799, 16.916], [5.861, 9.422, 23.919], [2.237, 10.47, 17.915], [5.53, 7.675, 22.101], [3.967, 4.02, 18.112], [6.998, 0.676, 23.496], [6.532, 5.376, 19.059], [4.415, 9.425, 22.397], [10.387, 5.984, 18.49], [3.041, 2.426, 23.886], [2.804, 8.039, 19.864], [8.242, 4.164, 21.909], [7.744, 3.94, 19.865], [0.608, 5.927, 23.922], [1.769, 2.15, 19.629], [3.049, 9.426, 23.869], [4.172, 2.432, 20.344], [0.271, 0.678, 22.114], [2.99, 0.687, 21.918], [7.427, 5.235, 16.976], [0.142, 10.286, 15.044], [1.746, 4.17, 23.504], [8.292, 2.425, 23.876], [3.127, 6.042, 16.625], [0.282, 7.674, 22.104], [3.888, 8.057, 18.149], [8.255, 7.676, 21.904], [8.111, 0.579, 19.794], [6.449, 8.082, 15.236], [9.479, 9.207, 20.192], [0.607, 9.421, 23.92], [3.757, 5.959, 20.016], [6.959, 2.179, 19.545], [6.038, 8.897, 13.258], [4.236, 7.719, 12.759], [0.496, 9.774, 18.624], [9.741, 0.721, 18.567], [2.935, 2.774, 12.862], [8.336, 8.746, 15.38], [7.244, 3.633, 13.464], [7.943, 7.951, 11.782], [1.804, 6.604, 15.474], [6.2, 3.64, 16.981], [2.642, 8.666, 12.855], [2.482, 8.524, 15.639], [1.829, 5.393, 14.079], [0.274, 2.973, 14.012], [4.036, 5.899, 12.137], [1.41, 4.009, 12.93], [1.778, 9.655, 14.182], [10.021, 1.204, 13.921], [0.257, 7.744, 14.863], [4.057, 1.866, 14.231], [0.039, 3.87, 15.663], [3.12, 0.363, 14.819]]}, "structure_after_r2SCAN": {"cell_angstrom": [10.5, 10.5, 29.0], "elements": "O Si O O O O Si O O O Si O O O Si O O Si O Si O Si O O O Si O Si Si O Si Si O O O O Si O O O O O Si O O O O O Si Si Si Si O O O O O O O O Si O O Si Si Si O O Si O Si O Hf O O O Hf Hf Hf O O O Hf Hf O O O Hf Hf O O Hf O O O O Hf O O Hf Hf Hf O O O O O O Hf O Hf O O O O O Hf O Hf Hf O Hf O Hf O O O O O O Hf O Hf O O O O O Hf Hf O O O O O Nb Ga O O O O O Nb O O O O O O Ga Ga Ga O Ga Ga O", "tags": "1010111101100101101110101000101111011100001000010010101001000001011011002222222111221221121211111221122211222111212121212121212122112212121112111111111111111111111111", "positions_angstrom": [[3.846, 3.057, 15.585], [9.276, 6.598, 8.79], [1.398, 10.258, 10.291], [2.996, 5.014, 5.073], [7.319, 2.063, 11.323], [8.775, 5.728, 12.931], [7.784, 4.997, 14.017], [8.13, 1.302, 13.698], [1.563, 6.036, 6.804], [8.735, 6.133, 10.239], [0.22, 0.613, 11.013], [9.256, 2.443, 7.358], [2.486, 1.594, 8.798], [5.097, 8.146, 11.032], [8.118, 1.306, 7.247], [4.36, 7.374, 14.395], [4.979, 3.533, 11.551], [5.619, 5.34, 8.344], [3.671, 1.12, 10.986], [2.822, 0.369, 9.793], [9.232, 0.399, 10.397], [3.418, 9.474, 7.327], [9.967, 8.898, 17.165], [8.483, 7.932, 8.272], [4.067, 1.484, 17.7], [4.455, 5.193, 5.776], [5.246, 6.572, 5.414], [1.819, 4.564, 6.14], [4.404, 2.995, 17.098], [4.248, 5.209, 7.434], [9.634, 8.975, 15.594], [1.115, 3.542, 10.186], [8.53, 4.489, 15.398], [0.684, 4.633, 11.296], [0.328, 7.123, 8.736], [6.553, 5.728, 11.844], [6.419, 8.875, 11.627], [2.748, 3.558, 10.304], [0.644, 3.569, 8.645], [4.739, 2.2, 7.49], [10.146, 8.079, 6.362], [4.772, 8.794, 6.751], [8.021, 6.408, 11.653], [6.522, 4.073, 7.825], [7.016, 1.912, 6.213], [3.622, 9.763, 8.93], [6.17, 6.789, 7.872], [6.733, 10.156, 10.723], [5.922, 2.996, 6.734], [5.887, 7.631, 6.498], [7.662, 0.892, 10.25], [8.675, 8.676, 6.846], [0.376, 0.335, 12.619], [8.685, 10.321, 6.895], [0.554, 2.17, 10.84], [0.257, 4.085, 6.037], [2.465, 3.141, 6.662], [5.243, 9.599, 16.115], [2.119, 8.528, 7.18], [7.323, 1.287, 8.661], [10.026, 3.853, 7.491], [3.101, 0.407, 6.594], [5.366, 3.873, 5.474], [5.129, 5.14, 11.375], [0.922, 7.451, 7.243], [6.954, 2.136, 12.954], [5.485, 1.587, 13.359], [9.201, 5.213, 7.891], [3.599, 2.709, 11.38], [5.129, 5.393, 9.813], [3.167, 1.871, 7.342], [7.318, 8.254, 6.008], [9.19, 2.567, 22.304], [7.836, 9.57, 23.765], [2.585, 6.066, 23.775], [7.835, 6.066, 23.766], [9.203, 6.065, 22.298], [6.534, 4.314, 23.404], [9.203, 9.568, 22.296], [0.21, 5.654, 16.428], [3.795, 9.676, 20.231], [8.566, 4.282, 18.136], [1.288, 7.816, 23.404], [6.54, 7.817, 23.396], [1.23, 9.818, 20.012], [7.777, 0.83, 21.814], [5.386, 2.568, 23.832], [-0.333, 2.746, 18.569], [7.696, 7.923, 19.633], [2.527, 4.309, 21.823], [6.859, 6.075, 14.801], [1.281, 0.818, 23.412], [0.105, 2.654, 16.688], [6.637, 9.549, 19.296], [8.906, 6.126, 20.189], [8.207, 6.969, 17.853], [3.371, 9.923, 16.584], [0.133, 2.567, 23.834], [5.056, 4.314, 22.02], [4.259, 6.264, 17.969], [2.482, 4.075, 19.737], [3.951, 6.067, 22.302], [-0.193, 4.314, 22.021], [5.395, 6.072, 23.824], [0.644, 4.585, 19.05], [8.942, 2.677, 20.247], [2.54, 7.819, 21.82], [5.055, 0.821, 22.02], [3.939, 2.568, 22.311], [0.823, 7.416, 18.908], [2.808, 0.837, 19.567], [5.734, 6.893, 16.803], [5.396, 9.565, 23.826], [1.901, 10.557, 17.821], [5.066, 7.818, 22.008], [3.598, 4.138, 18.038], [6.534, 0.819, 23.403], [6.181, 5.593, 19.023], [3.95, 9.568, 22.304], [10.018, 6.12, 18.404], [2.577, 2.57, 23.792], [2.428, 8.172, 19.766], [7.778, 4.308, 21.816], [7.334, 4.064, 19.774], [0.144, 6.07, 23.828], [1.363, 2.284, 19.51], [2.584, 9.57, 23.776], [3.743, 2.576, 20.259], [-0.193, 0.821, 22.021], [2.526, 0.83, 21.825], [7.123, 5.361, 16.871], [-0.072, 10.351, 14.993], [1.282, 4.314, 23.411], [7.827, 2.568, 23.783], [2.846, 6.158, 16.536], [-0.182, 7.817, 22.011], [3.564, 8.166, 18.067], [7.79, 7.819, 21.81], [7.693, 0.688, 19.687], [6.172, 8.201, 15.177], [9.025, 9.339, 20.117], [0.143, 9.564, 23.827], [3.371, 6.094, 19.94], [6.553, 2.303, 19.466], [5.825, 8.948, 13.172], [4.04, 7.776, 12.664], [0.126, 9.911, 18.518], [9.351, 0.838, 18.481], [2.816, 2.82, 12.841], [8.064, 8.86, 15.272], [7.081, 3.697, 13.407], [7.793, 8.003, 11.742], [1.524, 6.708, 15.387], [5.878, 3.783, 17.005], [2.455, 8.732, 12.754], [2.2, 8.618, 15.536], [1.632, 5.505, 13.993], [0.114, 3.08, 13.966], [3.912, 5.924, 12.093], [1.309, 4.068, 12.91], [1.579, 9.764, 14.056], [9.894, 1.304, 13.916], [-0.044, 7.797, 14.801], [3.907, 1.912, 14.217], [-0.21, 3.993, 15.592], [2.913, 0.436, 14.748]]}, "run_times": ["melt and quench of 2 cells with the learned potential PET-MAD, 64 runs (166 atoms): 2,062 to 4,913 s each on 4 vCPUs (AMD EPYC, Intel Xeon).", "r²SCAN relaxation, 128 runs (166 atoms): 105 to 1,262 s each on 16 vCPUs (AMD EPYC, Intel Xeon).", "HSE06 single point, 4 runs (166 atoms): 441 to 734 s each on 16 vCPUs (AMD EPYC)."]}